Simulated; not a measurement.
{"formula": "Al2BiSb", "space_group": "I-42d", "property": "Seebeck coefficient against doping and temperature", "of": {"carriers": "electrons"}, "method": {"name": "Boltzmann equation at a constant relaxation time, on r²SCAN's bands with spin–orbit coupling and without rVV10", "program": "The DFT code and BoltzTraP2 26.3.1", "known_error": "In our tests on 18 doped crystals with gaps under 1 eV in r²SCAN, it missed 76 measured coefficients by 24 μV/K in the median, and nine in ten by under 100."}, "notes": ["BoltzTraP2 interpolated the bands from 263 k-points that symmetry leaves distinct, and misses further points near the edges by about 2 meV.", "Each mass is that of one parabolic band with as many electrons and the same conductivity or Seebeck coefficient. Those are of the electrons alone, and count the undoped crystal's own among them.", "The values without an axis are for grains of all orientations side by side.", "While one sign of carrier conducts, the coefficient depends on how the relaxation time changes with energy, and not on its length. The second set of values has scattering in proportion to the density of states, which in doped crystals missed measurements by more, nearly always falling short, and sometimes had the wrong sign.", "Doping only moves the Fermi level in the static crystal's bands, which is crude at 10²¹ per cm³. Phonon drag and polarons are left out, and whether the crystal can be so doped or so heated isn't calculated.", "The remaining notes are on the crystal's structure and ground state.", "The ground state's two gaps alone don't show whether spin–orbit coupling has inverted the bands.", "Without spin–orbit coupling, the gap in r²SCAN+rVV10 of a compound of Pb, Bi or Po can be far wider than the real one, as it is in PbTe and Bi₂Te₃.", "With spin–orbit coupling a gap in r²SCAN+rVV10 is usually too narrow, unless the bands are inverted, so it needn't be nearer the real one than the gap without."], "caution": "Some of these results are doubtful; see the notes after them.", "values": {"net_doping_per_cm3": [1e+18, 1e+19, 1e+20, 1e+21], "seebeck_coefficient_microvolt_per_K": {"300 K": [-249, -193, -121, -44], "600 K": [-526, -351, -206, -84], "900 K": [-539, -446, -268, -117]}, "seebeck_coefficient_with_scattering_by_density_of_states_microvolt_per_K": {"300 K": [-106, 27, 20, -21], "600 K": [-279, -100, 18, -34], "900 K": [-362, -201, -42, -36]}, "seebeck_coefficient_by_axis_microvolt_per_K": {"a": {"300 K": [-251, -196, -121, -45], "600 K": [-530, -354, -208, -85], "900 K": [-545, -448, -270, -119]}, "c": {"300 K": [-245, -186, -120, -41], "600 K": [-519, -344, -203, -80], "900 K": [-525, -439, -262, -111]}}, "conductivity_over_relaxation_time_1e18_per_ohm_m_s": {"300 K": [0.31, 2.0, 14, 90], "600 K": [0.15, 1.4, 12, 88], "900 K": [0.14, 1.1, 10, 83]}, "conductivity_over_relaxation_time_by_axis_1e18_per_ohm_m_s": {"a": {"300 K": [0.31, 2.0, 14, 95], "600 K": [0.16, 1.5, 12, 93], "900 K": [0.14, 1.2, 11, 89]}, "c": {"300 K": [0.31, 2.0, 12, 80], "600 K": [0.15, 1.3, 11, 77], "900 K": [0.13, 1.0, 9.5, 73]}}, "undoped_seebeck_coefficient_microvolt_per_K": {"600 K": -320, "900 K": -204}, "undoped_seebeck_coefficient_with_scattering_by_density_of_states_microvolt_per_K": {"600 K": -575, "900 K": -315}, "undoped_seebeck_coefficient_by_axis_microvolt_per_K": {"a": {"600 K": -332, "900 K": -219}, "c": {"600 K": -295, "900 K": -172}}, "undoped_conductivity_over_relaxation_time_1e18_per_ohm_m_s": {"600 K": 0.0028, "900 K": 0.072}, "undoped_conductivity_over_relaxation_time_by_axis_1e18_per_ohm_m_s": {"a": {"600 K": 0.0028, "900 K": 0.073}, "c": {"600 K": 0.0027, "900 K": 0.068}}, "undoped_carriers_of_each_sign_per_cm3": {"600 K": 1.2e+16, "900 K": 3.9e+17}, "fermi_level_above_the_conduction_band_bottom_eV": {"300 K": [0.03, 0.11, 0.2, 0.39], "600 K": [-0.1, 0.02, 0.16, 0.38], "900 K": [-0.26, -0.09, 0.1, 0.36]}, "conductivity_mass_in_electron_masses": {"300 K": [0.09, 0.14, 0.21, 0.31], "600 K": [0.18, 0.2, 0.24, 0.32], "900 K": [0.25, 0.25, 0.27, 0.34]}, "seebeck_mass_in_electron_masses": {"300 K": [0.14, 0.42, 0.98, 1.5], "600 K": [0.65, 0.76, 1.1, 1.5], "900 K": [1.1, 1.1, 1.2, 1.4]}, "highest_power_factor_over_relaxation_time_1e10_W_per_m_K2_s": {"300 K": 22, "600 K": 66, "900 K": 120}, "doping_at_that_power_factor_per_cm3": {"300 K": 2e+20, "600 K": 5e+20, "900 K": 7e+20}, "seebeck_coefficient_at_that_power_factor_microvolt_per_K": {"300 K": -88, "600 K": -120, "900 K": -139}, "with_a_coefficient_of_at_least_100_microvolt_per_K": {"highest_power_factor_over_relaxation_time_1e10_W_per_m_K2_s": {"300 K": 22}, "doping_at_that_power_factor_per_cm3": {"300 K": 2e+20}, "seebeck_coefficient_at_that_power_factor_microvolt_per_K": {"300 K": -101}}, "gap_of_these_bands_eV": 0.73}, "structure": {"cell": {"a": 6.247, "c": 12.489}, "sites": [["Al", "8d", 0.2591, 0.25, 0.125], ["Bi", "4a", 0, 0, 0], ["Sb", "4b", 0, 0, 0.5]], "relaxed_in": "r²SCAN+rVV10", "starting_structure": "a calculated one from the Alexandria database"}, "ground_state": {"method": "r²SCAN+rVV10", "program": "dft", "energy_above_hull_meV_per_atom": 14, "magnetic_order": "none"}, "notes_on_the_results": {"notes": ["The undoped crystal's own electrons and holes change the coefficient by 10 μV/K or more up to 10¹⁸ per cm³ at 900 K, and the second set's often at heavier doping and lower temperature too. Those values hang on the gap, and on giving electrons and holes the same relaxation time. r²SCAN usually makes a gap too narrow. HSE06 gives these bands a gap of 0.86 eV.", "The bands have a gap of 0.73 eV, against a gap of 1.11 eV without spin–orbit coupling.", "Within 0.3 eV of their bottom, the conduction bands have minima at Γ (one valley), at the zone-boundary point k = (0.5, 0.5, 0) (2 valleys, shared by 2 bands, 0.12 eV higher), at the zone-boundary point k = (0, 0, 1) (one valley, shared by 2 bands, 0.20 eV higher) and at Γ (one valley, 0.21 eV higher). Here k is in the reciprocal axes of the conventional cell. Valleys with a barrier of under 15 meV between them count as one.", "The undoped values hang on the gap, and the coefficient above all on the assumption that electrons and holes have the same relaxation time. At 600 K they hold only for a perfect crystal, since a real one's defects can outnumber so few carriers. At 300 K the gap is too wide for the sums to give them.", "The highest power factor is sought among the dopings of 10¹⁷ to 10²¹ per cm³ that give the coefficient the carriers' own sign, and leave the Fermi level within 0.5 eV of the gap. At 300 K its coefficient is under 100 μV/K in size, so the carriers' own conduction of heat would leave a poor thermoelectric."]}, "run_times": {"this_property": ["r²SCAN single point, 2 runs (8 atoms): 5 s (36 k-points) and 8 s (147 k-points) on 4 vCPUs (AMD EPYC).", "r²SCAN single point with band energies, 2 runs (8 atoms, 36 k-points): 6 s (bands at 14 k-points) and 10 s (bands at 49 k-points) on 4 vCPUs (AMD EPYC).", "r²SCAN+SOC single point with band energies, 4 runs (8 atoms, 36 k-points): from 12 s (bands at 20 k-points) to 40 s (bands at 136 k-points) on 16 vCPUs (AMD EPYC), summing to 96 s.", "BoltzTraP2, band interpolation and Boltzmann transport (8 atoms, 16 bands, 263 irreducible k-points): 13 s on 4 vCPUs (AMD EPYC).", "BoltzTraP2, band interpolation and search for valleys (8 atoms, 16 bands, 263 irreducible k-points): 8 s on 4 vCPUs (AMD EPYC).", "Together these used 29 vCPU-minutes."]}}